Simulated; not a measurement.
{"formula": "Ca4Ta2O9", "space_group": "P-3c1", "property": "refractive index and optical absorption", "method": {"name": "r²SCAN by independent particles, moved to HSE06's gap, without excitons, local fields, phonons or spin–orbit coupling", "program": "dft", "known_error": "In our tests on 54 crystals with direct gaps over 1.2 eV, it missed the refractive index measured below the gap by 3% on average, while Abbe numbers were about a quarter too high, and absorption near the edge was often only half the measured."}, "notes": ["The onsets share the error of HSE06's gap. In our tests on 35 oxides of early transition metals to which it gave over 4 eV, HSE06's gap was always wider than the measured one, mostly an edge of absorption, by 1.0 eV on average.", "The remaining notes are on the crystal's structure and ground state.", "In a wide-gap oxide of Ti, V, Nb, Ta, Mo or W, the gap in r²SCAN is typically 0 to 15% below the measured edge of absorption, by our tests."], "caution": "The crystal's structure or ground state is in some doubt; see the notes after the results.", "structure": {"cell": {"a": 5.624, "c": 14.736}, "sites": [["Ca", "4d", "1/3", "2/3", 0.0245], ["Ca", "4d", "1/3", "2/3", 0.3051], ["Ta", "4c", 0, 0, 0.1464], ["O", "6f", 0.2617, 0, 0.25], ["O", "12g", 0.0403, 0.3233, 0.911]], "relaxed_in": "r²SCAN", "starting_structure": "a calculated one from the Materials Project"}, "values": {"refractive_index_at_long_wavelengths": 1.89, "electronic_permittivity": 3.58, "refractive_index_at_589_nm": 1.92, "refractive_index_at_589_nm_by_polarisation": {"across c": 1.94, "along c": 1.88}, "birefringence_at_long_wavelengths": 0.053, "birefringence_at_589_nm": 0.057, "abbe_number": 44, "onset_of_direct_absorption_at_1_per_μm_eV": 6.35, "onset_above_band_gap_eV": 0.07, "onset_of_direct_absorption_at_10_per_μm_eV": 6.54, "direct_absorption_at_589_nm_per_μm": 0, "efficiency_of_an_ideal_solar_cell_0.5_μm_thick_by_direct_absorption_percent": 0.0}, "ground_state": {"method": "r²SCAN", "program": "dft", "energy_above_hull_meV_per_atom": 16, "magnetic_order": "none"}, "notes_on_the_results": {"notes": ["Every transition is moved up by 1.19 eV, which makes the least direct gap 6.28 eV, as in HSE06. That is also its band gap.", "The transition across r²SCAN's least direct gap, at Γ, is forbidden or nearly so: its Kane energy 2|p|²/m is under 0.01 eV. The first transition at that point whose mean Kane energy is 1 eV or more lies 0.26 eV higher.", "Up to 13 eV, the mean ε₂, smoothed, has peaks of 6.1 at 7.3 eV and 4.5 at 10.5 eV.", "The remaining notes are on the crystal's structure and ground state.", "The crystal lies 16 meV per atom above another structure of this formula, one from the Materials Project in space group P2_1/c."]}, "run_times": {"this_property": ["HSE06 single point with band energies (30 atoms, 36 k-points, bands at 5 k-points): 49 s on 16 vCPUs (AMD EPYC).", "r²SCAN single point with independent-particle optics, 2 runs (30 atoms, 50 k-points): 45 s (1 k-point for the optics, 116 empty bands) and 43 min (148 empty bands) on 4 vCPUs (AMD EPYC).", "Together these used 3.1 vCPU-hours."]}}